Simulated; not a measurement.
{"series": "Ions by the loss of Cl from MCl4(AsH3), in the gas", "what_changes": "the central atom, M", "about": "These values are gathered from the members' own records, and the series may have further members that aren't given here. A pair of members is compared in the methods that have both. The methods disagree on it if two put it in opposite orders, each by more than any stated margin, and it's otherwise too close to tell if one is within that margin. Signs are counted likewise. A percentage is null where the mean size is within the margin. Agreement between methods doesn't show that they're right.", "quantities": [{"quantity": "the threshold at 0 K of dissociative attachment, with the electron on what is lost, in eV"}, {"quantity": "the threshold at 0 K of dissociative ionisation, in eV", "methods_and_checks": ["A threshold is the least energy that an electron has to bring for the parts at rest, with no barrier or resonance calculated, and a negative one means that the step gives out energy. Single points in PySCF, in a triple-zeta basis with diffuse functions (quadruple zeta for CCSD(T)), on ωB97X-D3(BJ) structures, with a shared spin–orbit shift and, unless the value is vertical, zero-point energy. A member may never have been made. Each ion has the lowest form that any start reached. Other isomers weren't searched for, and may lie lower. The check that follows covers only the members that are marked as within it. On 16 measured thresholds of dissociative ionisation (of halomethanes, three hydrides and three carbonyls), ωB97M-V is off by a mean of 0.25 eV (2.1%), which passes the limit of 3% that was set beforehand, as do its trends."], "members": [{"member": "e⁻ + TiCl4(AsH3) → TiCl3(AsH3)⁺ + Cl + 2 e⁻", "ωB97M-V": 10.8, "PBE0-D3(BJ)": 10.8, "r²SCAN-D4": 10.86, "B2GP-PLYP-D3(BJ)": 10.74, "CCSD(T)": 10.77}, {"member": "e⁻ + ZrCl4(AsH3) → ZrCl3(AsH3)⁺ + Cl + 2 e⁻", "ωB97M-V": 11.2, "PBE0-D3(BJ)": 11.13, "r²SCAN-D4": 11.19, "B2GP-PLYP-D3(BJ)": 11.17, "CCSD(T)": 11.16}, {"member": "e⁻ + HfCl4(AsH3) → HfCl3(AsH3)⁺ + Cl + 2 e⁻", "ωB97M-V": 11.25, "PBE0-D3(BJ)": 11.18, "r²SCAN-D4": 11.25, "B2GP-PLYP-D3(BJ)": 11.22, "CCSD(T)": 11.21}], "agreement": {"margin": 0.05, "all methods": {"on_each_member's_sign": {"agree": 3, "disagree": 0}, "on_each_pair's_order": {"agree": 2, "disagree": 0, "too_close_to_tell": 1}}, "PBE0-D3(BJ) against ωB97M-V": {"on_each_member's_sign": {"agree": 3, "disagree": 0}, "on_each_pair's_order": {"agree": 2, "disagree": 0, "too_close_to_tell": 1}, "mean_difference": -0.0467, "mean_absolute_difference_as_percent_of_the_mean_size": 0.4, "mean_absolute_difference_in_changes_between_members_as_percent_of_their_mean_size": 15.6}, "r²SCAN-D4 against ωB97M-V": {"on_each_member's_sign": {"agree": 3, "disagree": 0}, "on_each_pair's_order": {"agree": 2, "disagree": 0, "too_close_to_tell": 1}, "mean_difference": 0.0167, "mean_absolute_difference_as_percent_of_the_mean_size": 0.2, "mean_absolute_difference_in_changes_between_members_as_percent_of_their_mean_size": 15.6}, "B2GP-PLYP-D3(BJ) against ωB97M-V": {"on_each_member's_sign": {"agree": 3, "disagree": 0}, "on_each_pair's_order": {"agree": 2, "disagree": 0, "too_close_to_tell": 1}, "mean_difference": -0.04, "mean_absolute_difference_as_percent_of_the_mean_size": 0.4, "mean_absolute_difference_in_changes_between_members_as_percent_of_their_mean_size": 6.7}, "CCSD(T) against ωB97M-V": {"on_each_member's_sign": {"agree": 3, "disagree": 0}, "on_each_pair's_order": {"agree": 2, "disagree": 0, "too_close_to_tell": 1}, "mean_difference": -0.0367, "mean_absolute_difference_as_percent_of_the_mean_size": 0.3, "mean_absolute_difference_in_changes_between_members_as_percent_of_their_mean_size": 2.2}}}, {"quantity": "the threshold at 0 K of dissociative attachment, with the electron on what remains, in eV"}]}